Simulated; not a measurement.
{"step": "SiBr2I* → SiBrI* + Br*", "face": "Mo₅Si₃(110)", "about": "Part of a network of reactions for the thermal atomic layer deposition of Mo5Si3 on itself. The slab was cut from the crystal at rev-vdW-DF2's lattice (a = 9.661, c = 4.905 Å), and is 6.8 Å thick, with its lowest 39% of atoms held and Si outermost. In rev-vdW-DF2 it had the lowest surface energy of 18 endings of 3 low-index faces that aren't polar, each in its smallest cell, at chemical potentials midway between those of the film's equilibria with its two neighbouring solids. In rev-vdW-DF2's tests of this slab with Cl, CO and an adatom, a finer k-mesh than the energies' moved an energy of adsorption by up to 0.01 eV (0.7%), a wider cell (where the site was the same) by 0.010 eV (0.5%), and more held layers by 0.11 eV (5.8%), where the percentages are of those energies' mean size.", "method": "Plane-wave PAW DFT in our DFT code. rev-vdW-DF2 made the structures and vibrations, from starts that learned potentials proposed, and r²SCAN+rVV10, optB88-vdW and RPBE are single points on those structures. optB88-vdW is close kin to rev-vdW-DF2, so their agreement shows little, and RPBE has no dispersion, so it binds large fragments too weakly. A star marks what is adsorbed. Each fragment is alone in its cell on a clean face, where a film that grows is crowded and rough. Energies are electronic, with no zero-point energy unless they say so. The slab is Mo30Si24, with its lowest 21 atoms held, in a cell of 1.01 nm² by 22.5 Å, with a dipole correction. Its k-mesh is 2×2 shifted for structures and 3×3 for energies, which are extrapolated from a Gaussian smearing of 0.2 eV. Each energy had a search for lower electronic states. rev-vdW-DF2's also tested for a magnet, and the other methods have spin only where it found one. Wavenumbers are with the slab held still, so by the reduced mass the stretch of a bond to one of its atoms is too low, by up to about half where that atom is much the lighter. Reactants and products are each at their lowest found, and apart, from runs that aren't among those timed here. Atoms count as bonded within 1.22 times the sum of their covalent radii plus 0.1 Å, and hollows of different stacking aren't told apart.", "search": "The learned potential PET-MAD began 18 scans and 40 guesses with the bonds half made, and refined the lowest, which it also tried at 24 other places. Another learned potential climbed from 32 copies of the lowest tops. DFT tried 4 of the lowest paths, and a lower one may exist. Moves between sites and conformers are taken to be faster than the step. One calculator jumped between all these structures, which is the likely cause of any warning on its trajectory's energy.", "known_errors": ["Against 15 barriers of small molecules on Ru, Rh, Ir and NiAl, derived from measurements (three are those of functionals that match molecular beams, one of them RPBE), the mean absolute error was 0.41 eV (46% of the mean size) in rev-vdW-DF2, 0.50 (55%) in r²SCAN+rVV10, 0.35 (39%) in optB88-vdW and 0.16 (18%) in RPBE. On average rev-vdW-DF2 put the 7 from the gas 0.56 eV (77%) too low, the 5 splittings on the surface 0.29 eV (31%) too low and the 3 recombinations 0.28 eV (22%) too high. In rev-vdW-DF2, 29 differences between them of over 0.2 eV (0.87 on average) were 58% off, and 86% had the right sign. So rev-vdW-DF2 missed our pass mark (0.2 eV and 25%, with differences under 50% off and 85% right in sign). RPBE met it. Trends between faces are barely tested. No measured case had a halogen, a precursor or a large ligand, or was on Mo or a silicide.", "A random 162 steps were searched again on PET-MAD alone, about three times as hard and from another seed. In rev-vdW-DF2 its top was over 0.1 eV lower (about 14% of a typical barrier) in 24, and that much higher in 11. Only 10 of the lower ones were converged saddles that lead to the products, and those were at most 0.5 eV lower.", "As a test of the program alone, VASP made r²SCAN+rVV10 single points on the same structures for 1099 steps of smaller fragments without spin. Its barriers differed from our DFT code's by a mean 0.004 eV (0.6% of their mean size), and by at most 0.03."], "outcome": "The top is a saddle that was converged on DFT's forces, with a negative curvature along its mode. DFT relaxations from its two sides gave the structures before and after it. Those could stop at 0.05 eV/Å, so either may be a shelf and no true minimum.", "top_above_the_reactants_eV": {"rev-vdW-DF2": 0.39, "r²SCAN+rVV10": 0.25, "optB88-vdW": 0.32, "RPBE": -0.14, "range": "0.53 eV, 193% of their mean size (0.14 eV without RPBE)"}, "reaction_energy_eV": {"rev-vdW-DF2": -0.87, "r²SCAN+rVV10": -1.1, "optB88-vdW": -0.94, "RPBE": -1.28, "range": "0.41 eV, 39% of their mean size (0.23 eV without RPBE)", "signs": "agree"}, "rates": {"about": "By transition-state theory, at kT/h over the highest in free energy of the top and the two sides, with no tunnelling, diffusion or count of equivalent paths. Where two fragments meet, a constant is per site, and is to be multiplied by both coverages. The adsorbate's atoms vibrate harmonically on a rigid slab, with imaginary modes and those under 50 cm⁻¹ raised to that, which understates the entropy of what is loosely bound.", "°C": [200, 300, 400], "forward": {"rev-vdW-DF2_zero_point_change_to_the_top_eV": 0.01, "rev-vdW-DF2_prefactor_over_the_top_at_300_°C_per_s": "3.3e+12", "log10_rate_constant_per_s": {"rev-vdW-DF2": [8.3, 9.0, 9.5], "r²SCAN+rVV10": [9.8, 10.3, 10.6], "optB88-vdW": [9.0, 9.6, 10.0], "RPBE": [13.0, 13.1, 13.1], "range": [4.7, 4.1, 3.6], "range_without_RPBE": [1.5, 1.3, 1.1]}}, "backward": {"rev-vdW-DF2_zero_point_change_to_the_top_eV": -0.01, "rev-vdW-DF2_prefactor_over_the_top_at_300_°C_per_s": "2.3e+12", "log10_rate_constant_per_s": {"rev-vdW-DF2": [-1.0, 1.3, 3.0], "r²SCAN+rVV10": [-2.0, 0.5, 2.3], "optB88-vdW": [-1.0, 1.4, 3.0], "RPBE": [-0.6, 1.8, 3.5], "range": [1.4, 1.3, 1.2], "range_without_RPBE": [1.0, 0.9, 0.7]}}}, "in_rev-vdW-DF2": {"apart": {"SiBr2I*": "Si to 1 Si; Br to 2 Mo; I to 2 Mo", "Br*": "Br to 2 Mo", "SiBrI*": "Si to 2 Mo"}, "along_the_path": {"before": {"eV_against_the_top_on_the_structures_mesh": -0.23, "parting_Br1–Si2_Å": 2.29, "bonded": "Si to 1 Mo and 1 Si; I to 1 Mo"}, "top": {"eV_against_the_top_on_the_structures_mesh": 0.0, "parting_Br1–Si2_Å": 2.42, "bonded": "Br to 1 Si; Si to 1 Mo"}, "after": {"eV_against_the_top_on_the_structures_mesh": -0.58, "parting_Br1–Si2_Å": 4.21, "bonded": "Br to 1 Si; Si to 2 Mo"}}, "at_the_top": {"bonds_to_the_slab_Å": {"Br1–Si(s)": [2.79], "Si2–Mo(s)": [2.49]}, "own_bonds_Å": {"Br1–Si2": 2.42, "Si2–Br3": 2.27, "Si2–I4": 2.54}, "bader_charge_e": -0.38, "bader_charges_e": {"Br1": -0.54, "Si2": 1.21, "Br3": -0.64, "I4": -0.42}, "work_function_eV": {"clean": 4.92, "with_it": 5.25}, "d_band_centre_of_the_bonded_atoms_when_clean_eV": -0.32, "largest_move_of_a_slab_atom_Å": 0.15, "wavenumbers_cm-1": "4 18 25 48 65 72 94 101 142 271 329 389", "structure_Å": "Br1 0.00 0.00 2.73; Si2 -0.59 -2.05 1.59; Br3 0.71 -3.54 2.72; I4 -2.86 -2.38 2.66; Si(s) 0.19 0.60 0.01; Mo(s) -0.29 -1.77 -0.87"}}, "notes": ["In RPBE the top lies below the reactants or the products, so the barrier is only the rise to the higher of those."], "doubts": ["Some of these results are doubtful; see the notes after them."], "notes_on_the_results": {"doubts": ["On a rigid slab the saddle has no imaginary mode, so its lowest one is left out of the rates."]}, "run_times": ["a search for a fragment's poses with the learned potential PET-MAD (58 atoms): 375 s on 16 vCPUs (AMD EPYC).", "a search for a step's saddles with the learned potential PET-MAD (58 atoms): 409 s on 16 vCPUs (AMD EPYC).", "rev-vdW-DF2 search for a saddle and its ends in our DFT code, with the learned potential PET-MAD choosing the steps, 2 runs (58 atoms): 117 to 747 s each on 16 vCPUs (AMD EPYC, Intel Xeon).", "rev-vdW-DF2 relaxation of a slab in our DFT code (54 atoms): 20 s on 16 vCPUs (AMD EPYC).", "rev-vdW-DF2 single point on a slab in our DFT code, with a search for lower electronic states, 3 runs (54 to 58 atoms): 14 to 150 s each on 16 vCPUs (AMD EPYC, Intel Xeon).", "r²SCAN+rVV10 single point on a slab in our DFT code, with a search for lower electronic states, 2 runs (54 to 58 atoms): 88 to 105 s each on 16 vCPUs (AMD EPYC, Intel Xeon).", "optB88-vdW single point on a slab in our DFT code, with a search for lower electronic states, 2 runs (54 to 58 atoms): 19 to 22 s each on 16 vCPUs (AMD EPYC).", "RPBE single point on a slab in our DFT code, with a search for lower electronic states, 2 runs (54 to 58 atoms): 16 to 38 s each on 16 vCPUs (AMD EPYC, Intel Xeon).", "searches for saddles and their ends with a learned potential, and not DFT (58 atoms): 22 s on one shared H100.", "rev-vdW-DF2 force constants of an adsorbate by finite differences in our DFT code (58 atoms): 231 s on 16 vCPUs (Intel Xeon)."]}